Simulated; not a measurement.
{"formula": "CaSbSe2F", "space_group": "P4/nmm", "property": "plasma frequency and Fermi velocity", "method": {"name": "r²SCAN+rVV10", "program": "The DFT code and BoltzTraP2 26.3.1", "known_error": "In our tests on 28 metals, its plasma frequencies missed the measured ones by 13% in the median and were mostly too high, most of all in the magnets Fe and FeSn, at 1.7 and 2.6 times the measured."}, "notes": ["The remaining notes are on the crystal's structure and ground state.", "The ground state's two gaps alone don't show whether spin–orbit coupling has inverted the bands."], "caution": "Some of these results are doubtful; see the notes after them.", "values": {"plasma_frequency_eV": null, "rms_fermi_velocity_1e5_m_per_s": null, "resistivity_times_mean_free_path_1e-16_ohm_m2": null}, "structure": {"origin_choice": 2, "cell": {"a": 3.983, "c": 14.131}, "sites": [["Ca", "2c", 0.25, 0.25, 0.0912], ["Sb", "2c", 0.25, 0.25, 0.6388], ["Se", "2c", 0.25, 0.25, 0.3888], ["Se", "2c", 0.25, 0.25, 0.8182], ["F", "2a", 0.75, 0.25, 0]], "relaxed_in": "r²SCAN+rVV10", "starting_structure": "a calculated one from the Alexandria database"}, "ground_state": {"method": "r²SCAN+rVV10", "program": "dft", "energy_above_hull_meV_per_atom": 22, "magnetic_order": "none"}, "notes_on_the_results": {"notes": ["The sums over the Fermi surface are at 300 K, without spin–orbit coupling. The plasma frequency is Drude's, unscreened. All electrons are taken to have one mean free path λ, which isn't calculated. Correlations that make electrons heavier are left out. The figures below failed a check, so they are only a guide, and aren't given as values.", "The plasma frequency is 0.88 eV in the ab plane and 0.06 along c, with a root mean square of 0.72. The root-mean-square velocity is 6.64 × 10⁵ m/s. On their own k-mesh, these sums have 0.010 states per eV and atom at the Fermi level.", "The resistivity times λ is 462 × 10⁻¹⁶ Ω m² in the ab plane and 61000 along c, with a harmonic mean of 690. A product of over 999 isn't given as a value, since it is only rough, and the k-mesh's noise can make it far too low.", "With under 0.02 states per eV and atom at the Fermi level the sums are unsure, since the k-meshes may miss or misjudge such small pockets of carriers. The valence and conduction bands overlap by next to nothing, if at all, so the number of carriers depends strongly on the temperature.", "The figures for the poorest direction aren't settled, since a plasma frequency differs by 0.09 eV between the two densest k-meshes that were used.", "A check of the slopes at some points suggests that the interpolation makes the plasma frequency about 5% too high.", "The remaining notes are on the crystal's structure and ground state.", "The ground state's bands, in r²SCAN+rVV10, touch or overlap only slightly, and that functional can close a real gap."]}, "run_times": {"this_property": ["r²SCAN+rVV10 single point with band energies (10 atoms, 128 k-points, bands at 45 k-points): 15 s on 4 vCPUs (AMD EPYC).", "r²SCAN+rVV10 single point with band energies, 18 runs (10 atoms, 128 k-points): from 9 s (bands at 320 k-points) to 59 s (bands at 1,864 k-points) on 16 vCPUs, summing to 9.8 min.", "BoltzTraP2, band interpolation and Boltzmann transport, 5 runs (10 atoms): from 4 s (5 bands, 45 irreducible k-points) to 26 s (6 bands, 1,445 irreducible k-points) on 4 vCPUs (AMD EPYC), summing to 50 s.", "BoltzTraP2, band interpolation and Boltzmann transport, 2 runs (10 atoms, 6 bands): 91 s (4,032 irreducible k-points) and 12 min (11,184 irreducible k-points) on 32 vCPUs (AMD EPYC).", "Together these used 10 vCPU-hours."]}}